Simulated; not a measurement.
{"formula": "CaSe", "space_group": "Fm-3m", "property": "a first look at the mean thermal expansion and, from orthorhombic up, each axis's", "method": {"name": "quasi-harmonic phonons in a learned potential, starting from the crystal as relaxed in r²SCAN+rVV10", "program": "the learned potential PET-OMAD", "settings": {"potential": "PET-OMAD"}, "run_in": "PET-OMAD", "by_quantity": ["bulk modulus: PET-OMAD, Reuss's bound at 300 K, on a structure that the potential relaxed and DFT didn't", "Grüneisen parameter, linear thermal expansion: PET-OMAD, quasi-harmonic to first order, on a structure that the potential relaxed and DFT didn't, at 300 K", "heat capacity: PET-OMAD, quasi-harmonic to first order, at constant pressure, on a structure that the potential relaxed and DFT didn't, at 300 K", "mean linear thermal expansion: PET-OMAD, quasi-harmonic to first order, on a structure that the potential relaxed and DFT didn't"], "in_general": "The potential, not DFT, relaxes the crystal, whose phonons are calculated with it pulled and pushed. Grüneisen's relation gives the expansion, at the volume of 0 K. A potential's phonons can change erratically with strain. Which axis expands most is often wrong. The potential gives the forces and stresses. Our own scripts relax the crystal and take its compliance and force constants by finite differences, phonopy interpolates those, and the scripts sum over the modes.", "caveats": ["This first-order formula was chosen here over the full quasi-harmonic one because it matched measured expansions better, and this crystal may have been among those compared."]}, "structure": {"cell": {"a": 5.909}, "sites": [["Ca", "4a", 0, 0, 0], ["Se", "4b", 0.5, 0.5, 0.5]], "relaxed_in": "r²SCAN+rVV10", "starting_structure": "a measured one from the Crystallography Open Database"}, "values": {"mean_linear_thermal_expansion_at_300_K_by_a_learned_potential_in_10⁻⁶/K": 15.6, "mean_linear_thermal_expansion_from_300_to_1000_K_by_a_learned_potential_in_10⁻⁶/K": 16.2, "mean_Grüneisen_parameter_at_300_K_by_a_learned_potential": 1.48, "thermal_pressure_coefficient_at_300_K_by_a_learned_potential_in_MPa/K": 2.3, "Reuss_bulk_modulus_at_300_K_by_a_learned_potential_in_GPa": "47.8 (and 49.7 at 0 K without vibrations)", "heat_capacity_at_constant_pressure_at_300_K_by_a_learned_potential_in_J/(K·mol_of_atoms)": 24.3, "thermal_expansion_along_a_at_300_K_by_a_learned_potential_in_10⁻⁶/K": 15.6, "thermal_expansion_along_b_at_300_K_by_a_learned_potential_in_10⁻⁶/K": 15.6, "thermal_expansion_along_c_at_300_K_by_a_learned_potential_in_10⁻⁶/K": 15.6}, "notes_on_the_results": {"notes": ["Thermal expansion, quasi-harmonic to first order, in the learned potential PET-OMAD, which learned PBEsol. The potential itself relaxed the crystal, to 25.26 Å³ per atom, and every value here is for that structure, which DFT didn't relax. The phonons are on a dense mesh, with the crystal pulled and pushed a little. It leaves out electrons, spins, defects, melting and other changes of phase, and any anharmonicity beyond the modes' shift with strain.", "At 300 K the mean linear coefficient is 15.6 × 10⁻⁶/K. The mean coefficient is 10.7 at 100 K, 14.7 at 200 K, 16.0 at 400 K, 16.2 at 500 K, 16.3 at 700 K and 16.4 at 1000 K, and averages 16.2 from 300 to 1000 K. The modes and the stiffness are kept as at 0 K, so a real crystal's coefficient usually rises further when hot.", "At 300 K the coefficient is the mean Grüneisen parameter, 1.48, times the heat capacity, 1.56 J/(K cm³), over three times the bulk modulus, 49.0 GPa by Reuss's bound, all at the volume that zero-point motion gives at 0 K. The first two multiply to the thermal pressure coefficient, by which the pressure rises at fixed volume: 2.30 MPa/K.", "The lowest third of the modes, at 93 cm⁻¹ on average and with 75% of their kinetic energy on Se, have a Grüneisen parameter of 0.85, and add 3.1 × 10⁻⁶/K to the mean coefficient. For the middle third (149 cm⁻¹, 54% on Se) those are 1.71 and 6.1, and for the highest (201 cm⁻¹, 80% on Ca) 1.90 and 6.5.", "Zero-point motion changes the static crystal's volume by +0.57%, and warming to 300 K by a further +0.99%. That takes the bulk modulus from the static crystal's 49.7 GPa to 47.8. The heat capacity at 300 K is 23.8 J/(K·mol of atoms) at constant volume, and 24.3 at constant pressure."]}, "run_times": {"this_calculation": ["The learned potential PET-OMAD, relaxation (2 atoms): 12 s on 4 vCPUs (AMD EPYC).", "The learned potential PET-OMAD, relaxation, and quasi-harmonic phonons in supercells (2-atom unit cell): 23 s on 4 vCPUs (AMD EPYC).", "Together these used 2.3 vCPU-minutes."]}}